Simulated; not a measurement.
{"formula": "Fe", "space_group": "Im-3m", "property": "the elastic constants, and the bulk, shear and Young's moduli", "method": {"name": "small strains, starting from the crystal as relaxed in revTPSS", "program": "VASP 6.6.1", "run_in": "revTPSS", "as_run": ["VASP strained the relaxed crystal, in revTPSS."], "in_general": "The cell is strained slightly along each independent direction, its atoms are relaxed, and the elastic constants are read from the stresses, in the ground state's own method and magnetic order. The moduli are Hill's means for a dense polycrystal at 0 K. They say how a perfect crystal gives at first, and nothing of when it yields or breaks. Our DFT code, VASP or ABINIT gives the forces and stresses, and our own scripts fit the constants to them. Outside our DFT code they also relax the atoms, and they correct VASP's stress for its cutoff."}, "notes": ["VASP strained the relaxed crystal, in revTPSS."], "caution": "Some of these results are doubtful; see the notes after them.", "structure": {"cell": {"a": 2.79}, "sites": [["Fe", "2a", 0, 0, 0]], "relaxed_in": "revTPSS", "starting_structure": "a measured one from the Crystallography Open Database"}, "values": {"bulk_modulus_in_GPa": null, "shear_modulus_in_GPa": null, "Young's_modulus_in_GPa": null}, "notes_on_the_results": {"notes": ["Stiffness: no reliable result. A strained cell lies 1.8 meV per atom higher than it would if its stress were linear in the strain, so the stresses give no reliable elastic constants. That can happen where a strain lets an open shell's orbitals or spins settle into another state, or where the crystal is near an instability.", "A linear fit to the stresses all the same gives, in GPa, C₁₁ = 330, C₁₂ = 178, C₄₄ = 131 (atoms relaxed under strains of about 2%). Hill's mean of those gives a bulk modulus of 229 GPa and a shear modulus of 105 GPa. These numbers may be far off, and don't count as results."]}, "run_times": {"this_calculation": ["The learned potential PET-OMat, finite-difference Hessian to precondition DFT's relaxation, 3 runs (1 atom): 1 s each on 4 vCPUs (Intel Xeon), summing to 3 s.", "VASP, revTPSS relaxation in a fixed cell for the elastic constants, 2 runs (1 atom, 34×34×34 k-mesh, spin-polarised, 1 step): 5.9 to 6.8 min each on 32 vCPUs.", "VASP, revTPSS relaxation in a fixed cell for the elastic constants (1 atom, 34×34×34 k-mesh, spin-polarised, 1 step): 90 s on 16 vCPUs (AMD EPYC).", "Together these used 7.2 vCPU-hours."]}}